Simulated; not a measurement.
{"formula": "Na3PSe4", "space_group": "I-43m", "property": "band gap", "method": {"name": "HSE06, without phonons or spin–orbit coupling, but for the values that name the coupling", "program": "dft", "known_error": "In our tests on 150 semiconductors to which it gave 1 to 4 eV, HSE06 missed the measured gap by 0.3 eV on average, and was up to about 1 eV too narrow in ionic ones."}, "notes": ["In our tests on 16 gaps under 4 eV, HSE06 with the coupling was 0.2 eV narrower than measured on average, and it can be 1 eV narrower in an ionic crystal."], "structure": {"cell": {"a": 7.306}, "sites": [["Na", "6b", 0, 0.5, 0.5], ["P", "2a", 0, 0, 0], ["Se", "8c", 0.1758, 0.1758, 0.1758]], "relaxed_in": "r²SCAN", "starting_structure": "a calculated one from the Materials Project"}, "values": {"band_gap_eV": 2.09, "gap_type": "direct", "valence_top_at": "H", "conduction_bottom_at": "H", "least_direct_gap_eV": 2.09, "band_gap_with_spin_orbit_eV": 2.03}, "ground_state": {"method": "r²SCAN", "program": "dft", "energy_above_hull_meV_per_atom": 0, "band_gap_eV": 1.53, "magnetic_order": "none"}, "notes_on_the_results": {"notes": ["The gap with spin–orbit coupling is HSE06's, less the 0.06 eV that the coupling takes from the gap in r²SCAN on this structure."]}, "run_times": {"this_property": ["HSE06 single point (8 atoms, 4×4×4 k-mesh): 15 s on 16 vCPUs (AMD EPYC).", "r²SCAN+SOC single point with band energies (8 atoms, 4×4×4 k-mesh, with a search for the band edges over many further k-points): 15 s on 16 vCPUs (AMD EPYC).", "Together these used 8.0 vCPU-minutes.", "Of these, the runs added for a study of the band edges with spin–orbit coupling (methods run: r²SCAN+SOC) used 4.0 vCPU-minutes.", "A calculation may also rest on runs that weren't added for it."]}}